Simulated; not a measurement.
{"formula": "Fe(SCN)2", "space_group": "C2/m", "property": "electric field gradients and quadrupole couplings", "method": {"name": "r²SCAN+rVV10", "program": "dft", "known_error": "In our tests on 74 crystals, none a known magnet or with a U, 83 quadrupole couplings lay typically 10% from the measured ones, but small ones can be far off, and in four salts with nearly degenerate d orbitals Fe's Mössbauer splittings were mostly 1.6 to 3 times too large."}, "notes": ["The gradients are for atoms at rest. Vzz is the tensor's principal value of largest size. A coupling is the size of eQVzz/h, for the isotope's tabulated quadrupole moment Q (Stone, IAEA, INDC(NDS)-0833, 2021).", "The gradients are those of the magnetic state, whose order, uneven filling of the orbitals or slight distortion can give a site a gradient or an asymmetry that the structure's symmetry forbids. Where it makes a site's atoms differ, the largest is given. An NQR line leaves out the hyperfine field of that order, which would split it.", "The remaining notes are on the crystal's structure and ground state.", "Without a U, the gap in r²SCAN+rVV10 of a compound with moments on an open d shell can be several times too narrow.", "r²SCAN+rVV10 can choose the wrong magnetic order, or give one to a crystal that really has none."], "caution": "The crystal's structure or ground state is in some doubt; see the notes after the results.", "values": {"sites": {"Fe": {"Vzz_1e21_V_per_m2": 21.1, "asymmetry": 0.66}, "C": {"Vzz_1e21_V_per_m2": -2.99, "asymmetry": 0.32}, "N": {"Vzz_1e21_V_per_m2": -3.41, "asymmetry": 0.14, "Vzz_axis": "towards a neighbouring C", "isotope": "14N", "quadrupole_coupling_size_MHz": 1.69, "highest_NQR_line_MHz": 1.33}, "S": {"Vzz_1e21_V_per_m2": 20.6, "asymmetry": 0.09, "isotope": "33S", "quadrupole_coupling_size_MHz": 34.6, "highest_NQR_line_MHz": 17.3}}}, "structure": {"cell": {"a": 10.538, "b": 3.7, "c": 6.096, "beta": 104.9}, "sites": [["Fe", "2a", 0, 0, 0], ["C", "4i", 0.2387, 0, 0.7837], ["N", "4i", 0.1373, 0, 0.8283], ["S", "4i", 0.3826, 0, 0.7266]], "relaxed_in": "r²SCAN+rVV10", "starting_structure": "a measured one from the Crystallography Open Database"}, "ground_state": {"method": "r²SCAN+rVV10", "program": "dft", "energy_above_hull_meV_per_atom": 365, "magnetic_order": "antiferromagnetic"}, "notes_on_the_results": {"notes": ["By Löwdin's projections, N's p orbital along the axis of Vzz holds 1.45 electrons, and the two across it 1.25 each on average. These counts move charge from anions to cations, so they compare only between sites with like neighbours, and to about 0.03 electron. In our tests an imbalance of under 0.2 electron followed the gradient poorly.", "The remaining notes are on the crystal's structure and ground state.", "In its magnetic order, a distortion shifts atoms by up to 0.01 Å, which is averaged out in the structure that is given."]}, "run_times": {"this_property": ["r²SCAN+rVV10 single point with electric field gradients (14 atoms, 200 k-points, spin-polarised): 29 s on 16 vCPUs (AMD EPYC).", "r²SCAN+rVV10 single point (14 atoms, 200 k-points, spin-polarised): 49 s on 16 vCPUs (AMD EPYC).", "Together these used 21 vCPU-minutes."]}}